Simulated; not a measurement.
{"film": "amorphous In–Zn oxide (In:Zn = 1:1)", "defect": "one added H", "method": "Plane-wave PAW DFT in VASP 6.6.1, with the potentials In_d, Ga_d_GW, Zn, O and H, at 450 eV, in a periodic amorphous cell of about 72 metal atoms, made self-consistent at the one k-point (¼, ¼, ¼). Each run begins with a rough one in PBEsol, which in a charged cell gives a BRMIX warning, as it starts from neutral atoms. Every run is a single point at a structure that r²SCAN relaxed in our DFT code, in a cell that a learned potential had quenched. A defect's structure is a minimum from a search about one site. It needn't be the lowest there, nor its charge the stable one. The cell has one defect for about 100 O, and a uniform background cancels any charge. Its O are matched to the perfect film's by the least movement, which also names any vacant site, and a distance from the defect is from the nearest of that site and its H. r²SCAN and LAK are meta-GGAs, and HSE06 is a screened hybrid. A shift is a core electron's binding energy, as XPS sees it, less its element's mean in the perfect cell. An initial-state shift has no hole, and is that of the depth of r²SCAN's 1s level, for the metals too. A shift with the hole comes from the cost in total energy of taking an electron from one atom's O 1s, In 3d, Ga 2p or Zn 2p shell and out of the cell, while the valence electrons relax, without spin, and the atoms and the other core electrons are held. That cost less the 1s level's depth is set against its mean over eight O, or two atoms of that metal, drawn at random from the perfect cell, and the difference is added to the initial-state shift. A defect's cell is aligned with the perfect one on the levels of the half of the atoms that lie furthest from the defect. The atoms described are any hydroxyl's O, the nearest metal to any H on metal and, where electrons are trapped, the nearby metal or pair of metals whose spheres gain most s electrons in r²SCAN. Beside an H, those must also match the metals that hold the electrons in our DFT code. If that leaves no O or no metal, the most changed one is added, which is that within 4 Å whose 1s level the defect moves most, up or down. In, Ga and Zn count as bonded to O within 2.65, 2.35 and 2.5 Å, and to H within 2.45, 2.2 and 2.25, and H to O within 1.3.", "film's_making": "The film is modelled by 7 cubic, periodic and stoichiometric cells of 162 atoms, with no surface and no hydrogen of their own. A learned potential cooled each from a melt, at 10 K/ps from 1,900 to 700 K, at no pressure. 5 more of this film's cells were dropped for beginning to crystallise. r²SCAN relaxed the cells to zero pressure, though a cube keeps a shear stress of about 1 GPa, and aged them: it put a vacancy (neutral, and +2) or a proton at each O, or a hydride beside each metal atom, relaxed, undid that and relaxed again, and kept any form that was over 0.04 eV lower with no O–O or metal–metal bond. A wider search can still find lower ones. A sputtered or ALD film isn't made so, and its structure may differ.", "known_errors": "An initial-state shift can have the wrong sign beside a defect: in our first 450 or so defects, r²SCAN's hole added 0.4 to 1.0 eV at a hydroxyl, and took 0.3 to 1.0 eV from a metal with trapped electrons, 0.2 ± 0.1 from a hydride's metal and 0.1 ± 0.2 from an O beside a vacancy. Beside a charged defect that was alone, with no free carriers, the shifts would be roughly 0.2 eV higher for each positive charge and lower for each negative one, which can be 100% of them, and that isn't added. The few drawn atoms leave the zero of the shifts with a hole unsure by about 0.04 eV, or 8% of a shift of 0.5 eV. In five defects' cells, a cutoff of 600 eV or four k-points moved r²SCAN's shifts by at most 0.01 eV, or 2% of their mean size. Between gases, such shifts were within about 5% of those of PySCF with all electrons, though each metal had only two or three gases. No larger cell was tried, and no second code has repeated a film.", "lab_check": "Against hydroxyls' measured O 1s shifts in eight crystalline hydroxides and oxyhydroxides, r²SCAN's were 14% (0.16 eV) off on average, mostly too small, which passes our bar of 25%. LAK's and HSE06's were 12% off. In amorphous InGaZnO₄, ZnGa₂O₄ and ZnAl₂O₄, seven separations of O 1s from a metal's line, less the same in that metal's own oxide, were 92% (0.23 eV) off in r²SCAN, which misses that bar, though the sources themselves scatter by 0.1 to 0.3 eV. The shifts of metal–metal bonds in GaSe and InSe had the right sign and were 33% too small, but are too few for a test. No shift at a vacancy or a hydride was checked.", "series": "XPS shifts: added H atoms in amorphous In–Zn oxide (In:Zn = 1:1)", "cell": {"name": "cell 1, site 74", "atoms_with_no_defect": "In36 Zn36 O90", "side_Å": 12.82, "film's_density_g/cm³": 6.32}, "charge": "−1", "hydrogen_is": "a hydroxyl", "atoms_within_4_Å_of_the_defect_or_described_below,_by_their_numbers_in_this_cell,_xyz_in_Å": "H 162: 0.00 0.00 0.00; O 73: -0.26 0.91 -0.24; O 153: -0.65 -2.02 0.78; O 140: 1.83 -1.33 -0.63; In 26: -2.18 0.14 -1.48; In 10: 1.84 1.83 -0.56; In 29: -1.49 1.69 1.49; Zn 59: 0.58 -2.81 -0.46; O 154: -0.23 0.36 2.90; O 100: -2.87 0.39 0.51; O 116: 2.57 0.95 1.26; Zn 48: 2.79 -0.98 0.97; O 74: 1.67 1.23 -2.47; In 4: 0.03 -1.83 2.73; O 91: -1.18 -0.01 -3.28; Zn 47: -2.23 -2.96 0.30; O 124: 0.04 -2.83 -2.44; O 95: -2.90 -1.89 -1.40; In 28: 1.47 1.64 3.07; Zn 61: 0.10 1.42 -3.61; In 30: 2.37 -1.76 -2.54; O 160: -0.12 3.05 2.44; O 107: 1.08 3.77 -0.46; Zn 56: 2.68 -1.60 3.60", "about_this_form": ["Its H is bonded as at charge +1, and metals nearby trap the two further electrons. Except in Ga-rich films with no In, such forms nearly always lie over their site's form at +1 in HSE06, even with the Fermi level at the conduction edge.", "The film doesn't go back once this defect is undone, so its changes include a lasting rearrangement."], "atoms": [{"line": "O 1s of atom 73", "is": "a hydroxyl's O", "neighbours_(and_how_many_O_each_metal_has)": "In at 2.27 Å (6 O), In at 2.31 Å (5 O), In at 2.41 Å (5 O); H at 0.979 Å", "from_the_defect_Å": 0.98, "in_the_perfect_film": "Zn at 1.87 Å (4 O), Zn at 1.91 Å (4 O), In at 2.00 Å (5 O)", "moved_from_there_Å": 3.1, "initial-state_shift_in_r²SCAN_eV": 0.97, "of_which_the_change_from_the_perfect_film_eV": 1.32, "shift_with_the_hole_eV": {"r²SCAN": 1.62, "LAK": 1.8, "HSE06": 1.66}}, {"line": "In 3d of atom 4", "is": "a metal with a share of the trapped electrons", "neighbours": "O at 2.07, 2.22, 2.23 and 2.27 Å; nearest metal Zn at 2.80 Å", "from_the_defect_Å": 3.29, "in_the_perfect_film": "O at 2.02, 2.15, 2.17, 2.17 and 2.18 Å; nearest metal Zn at 2.97 Å", "moved_from_there_Å": 0.16, "s_electrons_gained_in_r²SCAN": 0.07, "initial-state_shift_in_r²SCAN_eV": 0.4, "of_which_the_change_from_the_perfect_film_eV": 0.54, "shift_with_the_hole_eV": {"r²SCAN": -0.07, "LAK": -0.11, "HSE06": -0.1}}, {"line": "Zn 2p of atom 56", "is": "a metal with a share of the trapped electrons", "neighbours": "O at 2.01, 2.03 and 2.04 Å; nearest metal Zn at 2.71 Å", "from_the_defect_Å": 4.76, "in_the_perfect_film": "O at 1.91, 1.95, 1.98 and 2.03 Å; nearest metal In at 2.96 Å", "moved_from_there_Å": 0.33, "s_electrons_gained_in_r²SCAN": 0.06, "initial-state_shift_in_r²SCAN_eV": 1.05, "of_which_the_change_from_the_perfect_film_eV": 1.21, "shift_with_the_hole_eV": {"r²SCAN": 0.21, "LAK": 0.17, "HSE06": 0.19}}], "other_atoms_within_4_Å": {"columns": "the atom (and its neighbours), its distance from the defect in Å, its initial-state shift in r²SCAN, and the change in that from the perfect film, in eV", "rows": ["O 153 (InZn2) 2.26 -0.21 0.69", "O 140 (InZn2, was InZn3) 2.35 -0.18 -0.26", "In 26 (5 O, was 4 O) 2.63 0.54 0.21", "In 10 (5 O) 2.65 0.31 -0.01", "In 29 (6 O, was 5 O) 2.71 -0.17 -0.20", "Zn 59 (4 O) 2.91 -0.08 0.07", "O 154 (In4) 2.93 -0.02 -0.26", "O 100 (In4, was In3) 2.94 -0.07 0.06", "O 116 (In3Zn) 3.02 0.58 -0.01", "Zn 48 (3 O, was 4 O) 3.11 0.65 0.90", "O 74 (In2Zn) 3.23 -0.30 0.05", "O 91 (In2Zn) 3.49 -0.10 0.21", "Zn 47 (4 O) 3.72 0.12 0.41", "O 124 (In3Zn, was In4) 3.74 -0.05 0.41", "O 95 (In2Zn2) 3.74 0.50 0.16", "In 28 (6 O) 3.77 0.04 -0.09", "Zn 61 (4 O) 3.89 0.03 0.21", "In 30 (5 O) 3.89 0.21 0.39", "O 160 (In3Zn) 3.91 -0.05 -0.15", "O 107 (In2Zn, was In2Zn2) 3.95 0.19 -0.14"]}, "initial-state_shifts_in_r²SCAN_of_the_cell's_89_O_other_than_a_hydroxyl's": {"mean_change_from_the_perfect_film_of_the_11_within_4_Å_eV": 0.07, "greatest_eV": {"here": 0.59, "at_the_same_sites_in_the_perfect_film": 0.59}, "number_over_+0.8_eV": {"here": 0, "at_the_same_sites_in_the_perfect_film": 0}}, "rough_addition_to_the_shifts_beside_the_defect_if_it_were_alone,_with_no_background_or_free_carriers,_as_a_point_charge_in_the_film's_calculated_static_permittivity_eV": -0.18, "mean_seconds_for_one_hole_on_16_vCPUs,_with_the_last_two_starting_from_r²SCAN's_orbitals": {"the start in PBEsol": 230, "r²SCAN": 545, "LAK": 532, "HSE06": 2335}, "run_times": ["r²SCAN ground state, with core levels and field gradients, in VASP, 2 runs (162 to 163 atoms): 546 to 597 s each on 16 vCPUs (AMD EPYC, Intel Xeon).", "single points with a core hole in r²SCAN, then LAK, then HSE06, in VASP, 3 runs (163 atoms): 3,154 to 4,360 s each on 16 vCPUs (AMD EPYC, Intel Xeon).", "LAK ground state, with core levels and field gradients, in VASP (163 atoms): 781 s on 16 vCPUs (Intel Xeon).", "HSE06 ground state, with core levels and field gradients, in VASP (163 atoms): 3,571 s on 16 vCPUs (AMD EPYC)."]}